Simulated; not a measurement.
{"formula": "Y6CoPt2", "space_group": "P2_1/c", "property": "Bader charges", "method": {"name": "r²SCAN, with Bader's analysis of the density", "program": "our DFT code", "known_error": "In our tests on over 100 crystals, our DFT code's and VASP's mean charges of an element differed by 0.01 e in the median, and by about 0.3 e at most, in perchlorates, where our DFT code's match a calculation with all the electrons."}, "notes": ["Sites are numbered by element in the order of the structure's list, and are given only where an element's atoms differ by 0.05 e or more.", "A Bader charge is not an oxidation state: in a salt it's usually smaller, and in an alloy it also counts how the atoms share the space.", "Our own script averages the atoms' charges, and gives any maximum of the density on a bond between two like atoms of a non-metal or metalloid to those atoms.", "Electrons between the atoms, as in an electride, count as an atom's unless the density has a maximum there.", "The values leave out spin–orbit coupling.", "The remaining notes are on the crystal's structure and ground state.", "r²SCAN puts the magnetic metals Cr, Fe and Co too low in energy beside many of their compounds, so one that has been made can seem unstable, most of all where that element is among its competing phases."], "values": {"mean_charges_e": {"Y": 1.27, "Co": -2.19, "Pt": -2.73}, "charges_of_unlike_sites_e": {"Y1": 1.25, "Y2": 1.3, "Y3": 1.28}, "mean_basin_volumes_Å3": {"Y": 21.0, "Co": 28.3, "Pt": 39.6}}, "structure": {"cell": {"a": 6.578, "b": 7.27, "c": 11.666, "beta": 123.08}, "sites": [["Y", "4e", 0.1106, 0.1818, 0.4357], ["Y", "4e", 0.2608, 0.6733, 0.4301], ["Y", "4e", 0.3941, 0.0379, 0.2502], ["Co", "2a", 0, 0, 0], ["Pt", "4e", 0.1939, 0.1147, 0.7417]], "relaxed_in": "r²SCAN", "starting_structure": "a calculated one from the Alexandria database"}, "ground_state": {"method": "r²SCAN", "program": "our DFT code", "energy_above_hull_meV_per_atom": 63, "magnetic_order": "none"}, "run_times": {"this_property": ["Our DFT code, r²SCAN single point with Bader charges (18 atoms, 200 k-points): 45 s on 16 vCPUs (Intel Xeon)."]}}